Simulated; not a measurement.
{"formula": "ZnCoO(PO4)", "space_group": "P-1", "property": "Bader charges", "method": {"name": "r²SCAN+U (U = 2.3 eV on Co), with Bader's analysis of the density", "program": "our DFT code", "known_error": "In our tests on over 100 crystals, our DFT code's and VASP's mean charges of an element differed by 0.01 e in the median, and by about 0.3 e at most, in perchlorates, where our DFT code's match a calculation with all the electrons."}, "notes": ["Sites are numbered by element in the order of the structure's list, and are given only where an element's atoms differ by 0.05 e or more.", "A Bader charge is not an oxidation state: in a salt it's usually smaller, and in an alloy it also counts how the atoms share the space.", "Our own script averages the atoms' charges, and gives any maximum of the density on a bond between two like atoms of a non-metal or metalloid to those atoms.", "The remaining notes are on the crystal's structure and ground state.", "In our tests on oxides, the gap in r²SCAN with a U missed measured ones by 0.5 eV on average, and was about as often too wide as too narrow.", "r²SCAN+U can choose the wrong magnetic order, or give one to a crystal that really has none."], "structure": {"cell": {"a": 5.136, "b": 5.484, "c": 6.833, "alpha": 105.14, "beta": 106.13, "gamma": 100.36}, "sites": [["Zn", "2i", 0.2722, 0.6546, 0.2648], ["Co", "1a", 0, 0, 0], ["Co", "1b", 0, 0, 0.5], ["P", "2i", 0.3277, 0.6402, 0.7603], ["O", "2i", 0.0912, 0.638, 0.8634], ["O", "2i", 0.1086, 0.9468, 0.262], ["O", "2i", 0.2603, 0.7662, 0.5825], ["O", "2i", 0.3356, 0.3528, 0.6562], ["O", "2i", 0.3888, 0.2264, 0.0645]], "relaxed_in": "r²SCAN+U (U = 2.3 eV on Co)", "starting_structure": "a calculated one from the Materials Project"}, "values": {"mean_charges_e": {"Zn": 1.41, "Co": 1.81, "P": 3.87, "O": -1.42}, "charges_of_unlike_sites_e": {"O1": -1.49, "O2": -1.11, "O3": -1.51, "O4": -1.47, "O5": -1.52}, "mean_basin_volumes_Å3": {"Zn": 10.1, "Co": 7.7, "P": 2.8, "O": 13.1}}, "ground_state": {"method": "r²SCAN+U", "program": "our DFT code", "energy_above_hull_meV_per_atom": 49, "magnetic_order": "antiferromagnetic", "kind_of_order_is_decided_in_this_method": false}, "notes_on_the_results": {"notes": ["The remaining notes are on the crystal's structure and ground state.", "The crystal's relaxation began in space group P1 with 16 atoms in the primitive cell, and ended within 0.03 Å of the higher symmetry of space group P-1."]}, "run_times": {"this_property": ["Our DFT code, r²SCAN+U single point with Bader charges (32 atoms, 120 k-points, spin-polarised): 2.0 min on 16 vCPUs (AMD EPYC)."]}}